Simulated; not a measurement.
{"material": "amorphous La₀.₆Nb₀.₄O₁.₉ on GaN", "family": "amorphous insulators on GaN and silicon carbide", "design": {"channel": "GaN", "host": "La", "guest": "Nb", "share": 0.4, "nitrogen": 0}, "what": "one periodic stack of amorphous La₀.₆Nb₀.₄O₁.₉ and GaN(0001), with two interfaces", "formula": "Ga120La20Nb14H18N120O74", "method": "Quenched from the melt with the learned potential PET-MAD, and partly relaxed in r²SCAN with the channel's inner planes held. The barriers use this stack's line-up, HSE06 edges for the channel, and dielectric-dependent PBE0 edges for the vibrating glass. The channel is two mirrored halves, whose backs are capped with hydrogen and face each other across a gap.", "check_against_measurements": {"summary": "Barriers for holes were compared with 18 photoemission values from three groups, mostly of simple oxides on GaN. A change of insulator within one group's values was 0.63 eV off, against 1.03 eV for predicting no change, but among the metal oxides alone it was hardly better than predicting no change. Barriers for electrons failed the same check (1.6 eV off, no better than no change), and oxynitrides, the interface's own dipole and the other properties are unchecked.", "properties": {"barrier for holes": {"bar": "missed, with an error in a change of 0.63 eV, where 0.5 was allowed and predicting no change gives 1.03", "least_change_taken_as_resolved": "0.65 eV"}}, "failed": {"barrier for electrons": "an error in a change of 1.63 eV, against a bar of 0.50 and 1.60 for predicting no change"}}, "known_limit": "Against 12 measured cases on GaN and SiC, ten of this method's conduction edges were within about 0.8 eV, as often high as low. MgO's was about 3 eV too low, and that of an oxide of Al and Ti 1.5 eV too high. So a change in the barrier for electrons between insulators was no better than predicting none.", "caveats": ["By our own rule, a cell is partly crystallised if its cations' strongest Bragg peak is over half a perfect crystal's. Glassy ones have 0.15 to 0.4 of it, and some lie between.", "The hybrid's gaps of these glasses can miss those of real films by about 2 eV either way. Silica's is 9.9 eV against a measured 8.9 (Afanas'ev and Stesmans, 2000), and MgO's barriers on GaN are 2.3 eV for holes and 0.1 for electrons, against a measured 1.2 and 2.8 (Supardan and colleagues, 2019)."], "against_photoemission": "This very pair wasn't compared. In the check's La₂O₃ on GaN, the barrier for holes is 0.97 eV below one group's measured value. This design may miss by another amount.", "quench_ps": 13.8, "partly_crystallised": false, "strongest_bragg_peak_of_the_cations": 0.335, "barriers_ev": {"electrons": 1.772, "holes": 0.46}, "r2scan_gap_at_one_k_point_ev": 1.875, "largest_force_left_ev_angstrom": 0.498, "structure_from_learned_potential": {"lattice_angstrom": [[9.567, 5.524, 0.0], [-9.567, 5.524, 0.0], [0.0, 0.0, 46.593]], "sites_fractional": [["Ga", 0.0023, 0.5045, 0.6007], ["Ga", 0.1608, 0.8319, 0.6024], ["Ga", 0.0007, 0.9996, 0.6036], ["Ga", 0.1658, 0.335, 0.6031], ["Ga", 0.3313, 0.6657, 0.6007], ["Ga", 0.3322, 0.168, 0.5949], ["Ga", 0.4953, 0.501, 0.6013], ["Ga", 0.6668, 0.8343, 0.5955], ["Ga", 0.5029, 0.0055, 0.6034], ["Ga", 0.6692, 0.3393, 0.6036], ["Ga", 0.8307, 0.6687, 0.603], ["Ga", 0.8381, 0.172, 0.6037], ["N", 0.1686, 0.6719, 0.587], ["N", 0.3323, 0.9994, 0.5893], ["N", 0.1644, 0.1659, 0.5879], ["N", 0.3303, 0.4991, 0.5878], ["N", 0.5001, 0.8369, 0.5889], ["N", 0.5008, 0.3348, 0.5882], ["N", 0.6628, 0.6661, 0.5873], ["N", 0.8345, 0.0027, 0.589], ["N", 0.6703, 0.1721, 0.5899], ["N", 0.8332, 0.5039, 0.5885], ["N", 0.9969, 0.834, 0.5886], ["N", 0.0008, 0.3357, 0.5881], ["Ga", 0.1663, 0.6671, 0.5459], ["Ga", 0.3329, 0.9979, 0.546], ["Ga", 0.1647, 0.1667, 0.5457], ["Ga", 0.3324, 0.4992, 0.5462], ["Ga", 0.4987, 0.8337, 0.5458], ["Ga", 0.5021, 0.3349, 0.5457], ["Ga", 0.6668, 0.6655, 0.5454], ["Ga", 0.8353, 0.0022, 0.5461], ["Ga", 0.668, 0.1681, 0.5473], ["Ga", 0.8336, 0.5007, 0.5466], ["Ga", 0.9994, 0.8332, 0.5467], ["Ga", 0.0002, 0.3338, 0.5465], ["N", 0.0, 0.5, 0.5327], ["N", 0.1667, 0.8333, 0.5327], ["N", 0.0, 0.0, 0.5327], ["N", 0.1667, 0.3333, 0.5327], ["N", 0.3333, 0.6667, 0.5327], ["N", 0.3333, 0.1667, 0.5327], ["N", 0.5, 0.5, 0.5327], ["N", 0.6667, 0.8333, 0.5327], ["N", 0.5, 0.0, 0.5327], ["N", 0.6667, 0.3333, 0.5327], ["N", 0.8333, 0.6667, 0.5327], ["N", 0.8333, 0.1667, 0.5327], ["Ga", 0.0, 0.5, 0.4907], ["Ga", 0.1667, 0.8333, 0.4907], ["Ga", 0.0, 0.0, 0.4907], ["Ga", 0.1667, 0.3333, 0.4907], ["Ga", 0.3333, 0.6667, 0.4907], ["Ga", 0.3333, 0.1667, 0.4907], ["Ga", 0.5, 0.5, 0.4907], ["Ga", 0.6667, 0.8333, 0.4907], ["Ga", 0.5, 0.0, 0.4907], ["Ga", 0.6667, 0.3333, 0.4907], ["Ga", 0.8333, 0.6667, 0.4907], ["Ga", 0.8333, 0.1667, 0.4907], ["N", 0.1667, 0.6667, 0.477], ["N", 0.3333, 1.0, 0.477], ["N", 0.1667, 0.1667, 0.477], ["N", 0.3333, 0.5, 0.477], ["N", 0.5, 0.8333, 0.477], ["N", 0.5, 0.3333, 0.477], ["N", 0.6667, 0.6667, 0.477], ["N", 0.8333, 1.0, 0.477], ["N", 0.6667, 0.1667, 0.477], ["N", 0.8333, 0.5, 0.477], ["N", 0.0, 0.8333, 0.477], ["N", 1.0, 0.3333, 0.477], ["Ga", 0.1667, 0.6667, 0.435], ["Ga", 0.3333, 1.0, 0.435], ["Ga", 0.1667, 0.1667, 0.435], ["Ga", 0.3333, 0.5, 0.435], ["Ga", 0.5, 0.8333, 0.435], ["Ga", 0.5, 0.3333, 0.435], ["Ga", 0.6667, 0.6667, 0.435], ["Ga", 0.8333, 1.0, 0.435], ["Ga", 0.6667, 0.1667, 0.435], ["Ga", 0.8333, 0.5, 0.435], ["Ga", 0.0, 0.8333, 0.435], ["Ga", 1.0, 0.3333, 0.435], ["N", 0.0, 0.5, 0.4212], ["N", 0.1667, 0.8333, 0.4212], ["N", 0.0, 0.0, 0.4212], ["N", 0.1667, 0.3333, 0.4212], ["N", 0.3333, 0.6667, 0.4212], ["N", 0.3333, 0.1667, 0.4212], ["N", 0.5, 0.5, 0.4212], ["N", 0.6667, 0.8333, 0.4212], ["N", 0.5, 0.0, 0.4212], ["N", 0.6667, 0.3333, 0.4212], ["N", 0.8333, 0.6667, 0.4212], ["N", 0.8333, 0.1667, 0.4212], ["Ga", 0.0, 0.5, 0.3792], ["Ga", 0.1667, 0.8333, 0.3792], ["Ga", 0.0, 0.0, 0.3792], ["Ga", 0.1667, 0.3333, 0.3792], ["Ga", 0.3333, 0.6667, 0.3792], ["Ga", 0.3333, 0.1667, 0.3792], ["Ga", 0.5, 0.5, 0.3792], ["Ga", 0.6667, 0.8333, 0.3792], ["Ga", 0.5, 0.0, 0.3792], ["Ga", 0.6667, 0.3333, 0.3792], ["Ga", 0.8333, 0.6667, 0.3792], ["Ga", 0.8333, 0.1667, 0.3792], ["N", 0.1667, 0.6667, 0.3655], ["N", 0.3333, 1.0, 0.3655], ["N", 0.1667, 0.1667, 0.3655], ["N", 0.3333, 0.5, 0.3655], ["N", 0.5, 0.8333, 0.3655], ["N", 0.5, 0.3333, 0.3655], ["N", 0.6667, 0.6667, 0.3655], ["N", 0.8333, 1.0, 0.3655], ["N", 0.6667, 0.1667, 0.3655], ["N", 0.8333, 0.5, 0.3655], ["N", 0.0, 0.8333, 0.3655], ["N", 1.0, 0.3333, 0.3655], ["H", 0.3333, 1.0, 0.3436], ["H", 0.1667, 0.1667, 0.3436], ["H", 0.3333, 0.5, 0.3436], ["H", 0.5, 0.8333, 0.3436], ["H", 0.6667, 0.6667, 0.3436], ["H", 0.6667, 0.1667, 0.3436], ["H", 0.8333, 0.5, 0.3436], ["H", 0.0, 0.8333, 0.3436], ["H", 1.0, 0.3333, 0.3436], ["Ga", 0.9899, 0.4981, 0.9986], ["Ga", 0.1721, 0.8362, 0.9972], ["Ga", 0.9993, 0.9963, 0.9985], ["Ga", 0.1664, 0.333, 0.0094], ["Ga", 0.3246, 0.6566, 0.9981], ["Ga", 0.3369, 0.168, 0.9996], ["Ga", 0.5018, 0.4959, 0.9992], ["Ga", 0.666, 0.8308, 0.0074], ["Ga", 0.5114, 0.9968, 0.9982], ["Ga", 0.6585, 0.3217, 0.9987], ["Ga", 0.8362, 0.6695, 0.9989], ["Ga", 0.8345, 0.1675, 0.0015], ["N", 0.1628, 0.664, 0.0124], ["N", 0.3415, 0.0005, 0.012], ["N", 0.1651, 0.1636, 0.014], ["N", 0.3359, 0.4988, 0.0143], ["N", 0.494, 0.8233, 0.0134], ["N", 0.4989, 0.3319, 0.0144], ["N", 0.6675, 0.6649, 0.0142], ["N", 0.834, 0.9987, 0.014], ["N", 0.6685, 0.1633, 0.0146], ["N", 0.8239, 0.496, 0.0132], ["N", 0.0049, 0.8344, 0.0129], ["N", 0.9999, 0.3361, 0.0143], ["Ga", 0.1657, 0.6667, 0.0547], ["Ga", 0.3343, 0.9996, 0.0546], ["Ga", 0.167, 0.164, 0.0566], ["Ga", 0.3365, 0.5027, 0.0566], ["Ga", 0.4974, 0.8326, 0.0561], ["Ga", 0.5003, 0.333, 0.0556], ["Ga", 0.6673, 0.6646, 0.0564], ["Ga", 0.8353, 0.0013, 0.0566], ["Ga", 0.6659, 0.1666, 0.0559], ["Ga", 0.8314, 0.4991, 0.055], ["Ga", 0.0011, 0.8329, 0.055], ["Ga", 0.9981, 0.3347, 0.0569], ["N", 0.0, 0.5, 0.0695], ["N", 0.1667, 0.8333, 0.0695], ["N", 0.0, 0.0, 0.0695], ["N", 0.1667, 0.3333, 0.0695], ["N", 0.3333, 0.6667, 0.0695], ["N", 0.3333, 0.1667, 0.0695], ["N", 0.5, 0.5, 0.0695], ["N", 0.6667, 0.8333, 0.0695], ["N", 0.5, 0.0, 0.0695], ["N", 0.6667, 0.3333, 0.0695], ["N", 0.8333, 0.6667, 0.0695], ["N", 0.8333, 0.1667, 0.0695], ["Ga", 0.0, 0.5, 0.1115], ["Ga", 0.1667, 0.8333, 0.1115], ["Ga", 0.0, 0.0, 0.1115], ["Ga", 0.1667, 0.3333, 0.1115], ["Ga", 0.3333, 0.6667, 0.1115], ["Ga", 0.3333, 0.1667, 0.1115], ["Ga", 0.5, 0.5, 0.1115], ["Ga", 0.6667, 0.8333, 0.1115], ["Ga", 0.5, 0.0, 0.1115], ["Ga", 0.6667, 0.3333, 0.1115], ["Ga", 0.8333, 0.6667, 0.1115], ["Ga", 0.8333, 0.1667, 0.1115], ["N", 0.1667, 0.6667, 0.1252], ["N", 0.3333, 1.0, 0.1252], ["N", 0.1667, 0.1667, 0.1252], ["N", 0.3333, 0.5, 0.1252], ["N", 0.5, 0.8333, 0.1252], ["N", 0.5, 0.3333, 0.1252], ["N", 0.6667, 0.6667, 0.1252], ["N", 0.8333, 1.0, 0.1252], ["N", 0.6667, 0.1667, 0.1252], ["N", 0.8333, 0.5, 0.1252], ["N", 0.0, 0.8333, 0.1252], ["N", 1.0, 0.3333, 0.1252], ["Ga", 0.1667, 0.6667, 0.1672], ["Ga", 0.3333, 1.0, 0.1672], ["Ga", 0.1667, 0.1667, 0.1672], ["Ga", 0.3333, 0.5, 0.1672], ["Ga", 0.5, 0.8333, 0.1672], ["Ga", 0.5, 0.3333, 0.1672], ["Ga", 0.6667, 0.6667, 0.1672], ["Ga", 0.8333, 1.0, 0.1672], ["Ga", 0.6667, 0.1667, 0.1672], ["Ga", 0.8333, 0.5, 0.1672], ["Ga", 0.0, 0.8333, 0.1672], ["Ga", 1.0, 0.3333, 0.1672], ["N", 0.0, 0.5, 0.181], ["N", 0.1667, 0.8333, 0.181], ["N", 0.0, 0.0, 0.181], ["N", 0.1667, 0.3333, 0.181], ["N", 0.3333, 0.6667, 0.181], ["N", 0.3333, 0.1667, 0.181], ["N", 0.5, 0.5, 0.181], ["N", 0.6667, 0.8333, 0.181], ["N", 0.5, 0.0, 0.181], ["N", 0.6667, 0.3333, 0.181], ["N", 0.8333, 0.6667, 0.181], ["N", 0.8333, 0.1667, 0.181], ["Ga", 0.0, 0.5, 0.223], ["Ga", 0.1667, 0.8333, 0.223], ["Ga", 0.0, 0.0, 0.223], ["Ga", 0.1667, 0.3333, 0.223], ["Ga", 0.3333, 0.6667, 0.223], ["Ga", 0.3333, 0.1667, 0.223], ["Ga", 0.5, 0.5, 0.223], ["Ga", 0.6667, 0.8333, 0.223], ["Ga", 0.5, 0.0, 0.223], ["Ga", 0.6667, 0.3333, 0.223], ["Ga", 0.8333, 0.6667, 0.223], ["Ga", 0.8333, 0.1667, 0.223], ["N", 0.1667, 0.6667, 0.2367], ["N", 0.3333, 1.0, 0.2367], ["N", 0.1667, 0.1667, 0.2367], ["N", 0.3333, 0.5, 0.2367], ["N", 0.5, 0.8333, 0.2367], ["N", 0.5, 0.3333, 0.2367], ["N", 0.6667, 0.6667, 0.2367], ["N", 0.8333, 1.0, 0.2367], ["N", 0.6667, 0.1667, 0.2367], ["N", 0.8333, 0.5, 0.2367], ["N", 0.0, 0.8333, 0.2367], ["N", 1.0, 0.3333, 0.2367], ["H", 0.3333, 1.0, 0.2586], ["H", 0.1667, 0.1667, 0.2586], ["H", 0.3333, 0.5, 0.2586], ["H", 0.5, 0.8333, 0.2586], ["H", 0.6667, 0.6667, 0.2586], ["H", 0.6667, 0.1667, 0.2586], ["H", 0.8333, 0.5, 0.2586], ["H", 0.0, 0.8333, 0.2586], ["H", 1.0, 0.3333, 0.2586], ["O", 0.6596, 0.0918, 0.7852], ["O", 0.3298, 0.3978, 0.7749], ["O", 0.108, 0.5913, 0.694], ["Nb", 0.5358, 0.9983, 0.6812], ["O", 0.1575, 0.5853, 0.8722], ["O", 0.3301, 0.833, 0.6838], ["O", 0.8207, 0.6885, 0.8292], ["O", 0.195, 0.846, 0.9578], ["O", 0.4975, 0.4917, 0.6402], ["O", 0.9263, 0.3822, 0.832], ["Nb", 0.3354, 0.7459, 0.8694], ["La", 0.8742, 0.3803, 0.6763], ["O", 0.7095, 0.1459, 0.691], ["O", 0.1529, 0.2958, 0.6408], ["Nb", 0.669, 0.2394, 0.8763], ["O", 0.0445, 0.1039, 0.8432], ["La", 0.9226, 0.8176, 0.6817], ["La", 0.4711, 0.1983, 0.7721], ["O", 0.3368, 0.9458, 0.7656], ["O", 0.8209, 0.5569, 0.6861], ["O", 0.1374, 0.8104, 0.6418], ["O", 0.3157, 0.656, 0.6396], ["La", 0.616, 0.5871, 0.8589], ["O", 0.3709, 0.8832, 0.8424], ["Nb", 0.0093, 0.1619, 0.666], ["Nb", 0.2673, 0.09, 0.7082], ["O", 0.2185, 0.3117, 0.8901], ["O", 0.3106, 0.1278, 0.8086], ["O", 0.178, 0.0486, 0.9083], ["La", 0.5086, 0.6705, 0.9326], ["O", 0.8564, 0.1831, 0.9625], ["O", 0.9144, 0.3276, 0.7785], ["La", 0.2234, 0.3768, 0.7261], ["O", 0.6225, 0.5835, 0.906], ["O", 0.0811, 0.8749, 0.8509], ["Nb", 0.5841, 0.7723, 0.711], ["O", 0.5925, 0.8615, 0.6742], ["O", 0.3959, 0.413, 0.8376], ["La", 0.818, 0.1201, 0.7339], ["O", 0.555, 0.658, 0.8048], ["La", 0.9331, 0.8566, 0.9215], ["O", 0.4345, 0.1009, 0.6982], ["Nb", 0.3683, 0.505, 0.8073], ["O", 0.8515, 0.3485, 0.8905], ["Nb", 0.0845, 0.4903, 0.7947], ["O", 0.3013, 0.639, 0.8087], ["La", 0.1263, 0.6428, 0.9327], ["O", 0.6681, 0.6784, 0.6914], ["O", 0.1971, 0.1845, 0.6873], ["Nb", 0.7688, 0.2595, 0.8071], ["O", 0.4843, 0.717, 0.8637], ["O", 0.1389, 0.9036, 0.7102], ["La", 0.1679, 0.2146, 0.9368], ["O", 0.3547, 0.8153, 0.9057], ["O", 0.8713, 0.1794, 0.6427], ["Nb", 0.9231, 0.8964, 0.8405], ["O", 0.4047, 0.6319, 0.7203], ["O", 0.8695, 0.6692, 0.7384], ["O", 0.5589, 0.4072, 0.6982], ["O", 0.6751, 0.3748, 0.6426], ["La", 0.7806, 0.7246, 0.7787], ["La", 0.4133, 0.0549, 0.9351], ["La", 0.273, 0.1572, 0.8654], ["O", 0.6801, 0.1398, 0.8433], ["O", 0.5549, 0.9834, 0.9601], ["O", 0.0161, 0.2907, 0.6956], ["O", 0.9975, 0.9995, 0.6427], ["O", 0.6188, 0.2796, 0.9605], ["O", 0.0431, 0.6273, 0.8053], ["O", 0.7902, 0.9211, 0.8146], ["La", 0.119, 0.1569, 0.7911], ["O", 0.5176, 0.5112, 0.9605], ["La", 0.1995, 0.8761, 0.8061], ["O", 0.7117, 0.8459, 0.7423], ["La", 0.9374, 0.5853, 0.8576], ["O", 0.0387, 0.1972, 0.7496], ["O", 0.4858, 0.1943, 0.8894], ["La", 0.2736, 0.7677, 0.7315], ["O", 0.3055, 0.6195, 0.9592], ["O", 0.2884, 0.1814, 0.743], ["O", 0.6904, 0.4108, 0.8615], ["O", 0.5314, 0.9195, 0.7224], ["La", 0.7269, 0.4834, 0.9356], ["La", 0.0288, 0.2925, 0.8684], ["O", 0.7193, 0.8796, 0.9357], ["O", 0.7719, 0.3534, 0.7293], ["Nb", 0.1898, 0.6873, 0.6603], ["Nb", 0.7265, 0.4914, 0.7268], ["O", 0.0113, 0.9114, 0.7951], ["O", 0.6419, 0.0957, 0.9069], ["O", 0.8975, 0.012, 0.6934], ["O", 0.0226, 0.5232, 0.6394], ["O", 0.1585, 0.5331, 0.758], ["O", 0.3239, 0.1751, 0.9607], ["O", 0.9177, 0.1261, 0.9089], ["O", 0.9449, 0.6551, 0.9048], ["O", 0.0034, 0.0156, 0.9599], ["Nb", 0.7591, 0.0642, 0.9326], ["Nb", 0.6394, 0.5074, 0.6642], ["O", 0.6125, 0.4744, 0.7575], ["O", 0.8324, 0.6902, 0.96], ["O", 0.1474, 0.3755, 0.8149], ["O", 0.9539, 0.494, 0.9603], ["O", 0.6716, 0.345, 0.8013], ["La", 0.5723, 0.8837, 0.8147], ["O", 0.7917, 0.676, 0.6407], ["O", 0.8196, 0.8428, 0.8736], ["O", 0.5111, 0.0237, 0.642]]}, "structure_after_r2scan": {"lattice_angstrom": [[9.567, 5.524, 0.0], [-9.567, 5.524, 0.0], [0.0, 0.0, 46.593]], "sites_fractional": [["Ga", 0.002, 0.5025, 0.6007], ["Ga", 0.1598, 0.8295, 0.6031], ["Ga", 0.0003, 0.9972, 0.6038], ["Ga", 0.1647, 0.3323, 0.6039], ["Ga", 0.3308, 0.6635, 0.6011], ["Ga", 0.3314, 0.1666, 0.5959], ["Ga", 0.4944, 0.499, 0.6019], ["Ga", 0.6663, 0.8325, 0.5967], ["Ga", 0.5025, 0.004, 0.6039], ["Ga", 0.6683, 0.337, 0.6036], ["Ga", 0.8296, 0.6667, 0.6032], ["Ga", 0.8382, 0.1694, 0.6042], ["N", 0.1687, 0.6706, 0.5871], ["N", 0.3317, 0.9979, 0.5894], ["N", 0.1639, 0.164, 0.588], ["N", 0.3295, 0.4967, 0.588], ["N", 0.4997, 0.8354, 0.589], ["N", 0.5001, 0.3331, 0.5883], ["N", 0.6616, 0.6644, 0.5875], ["N", 0.834, 0.0004, 0.5891], ["N", 0.6704, 0.1702, 0.5898], ["N", 0.8327, 0.5024, 0.5884], ["N", 0.9964, 0.8317, 0.5885], ["N", 0.0005, 0.3336, 0.5882], ["Ga", 0.1665, 0.6671, 0.5461], ["Ga", 0.3327, 0.9978, 0.5465], ["Ga", 0.1648, 0.1666, 0.5461], ["Ga", 0.3321, 0.4988, 0.5466], ["Ga", 0.4988, 0.8336, 0.5463], ["Ga", 0.5018, 0.3346, 0.546], ["Ga", 0.6665, 0.6655, 0.5458], ["Ga", 0.8349, 0.0018, 0.5465], ["Ga", 0.6682, 0.168, 0.5476], ["Ga", 0.8335, 0.5006, 0.5469], ["Ga", 0.9994, 0.8329, 0.547], ["Ga", 0.0003, 0.3334, 0.5468], ["N", 0.0, 0.5, 0.5327], ["N", 0.1667, 0.8333, 0.5327], ["N", 0.0, 0.0, 0.5327], ["N", 0.1667, 0.3333, 0.5327], ["N", 0.3333, 0.6667, 0.5327], ["N", 0.3333, 0.1667, 0.5327], ["N", 0.5, 0.5, 0.5327], ["N", 0.6667, 0.8333, 0.5327], ["N", 0.5, 0.0, 0.5327], ["N", 0.6667, 0.3333, 0.5327], ["N", 0.8333, 0.6667, 0.5327], ["N", 0.8333, 0.1667, 0.5327], ["Ga", 0.0, 0.5, 0.4907], ["Ga", 0.1667, 0.8333, 0.4907], ["Ga", 0.0, 0.0, 0.4907], ["Ga", 0.1667, 0.3333, 0.4907], ["Ga", 0.3333, 0.6667, 0.4907], ["Ga", 0.3333, 0.1667, 0.4907], ["Ga", 0.5, 0.5, 0.4907], ["Ga", 0.6667, 0.8333, 0.4907], ["Ga", 0.5, 0.0, 0.4907], ["Ga", 0.6667, 0.3333, 0.4907], ["Ga", 0.8333, 0.6667, 0.4907], ["Ga", 0.8333, 0.1667, 0.4907], ["N", 0.1667, 0.6667, 0.477], ["N", 0.3333, 1.0, 0.477], ["N", 0.1667, 0.1667, 0.477], ["N", 0.3333, 0.5, 0.477], ["N", 0.5, 0.8333, 0.477], ["N", 0.5, 0.3333, 0.477], ["N", 0.6667, 0.6667, 0.477], ["N", 0.8333, 1.0, 0.477], ["N", 0.6667, 0.1667, 0.477], ["N", 0.8333, 0.5, 0.477], ["N", 0.0, 0.8333, 0.477], ["N", 1.0, 0.3333, 0.477], ["Ga", 0.1667, 0.6667, 0.435], ["Ga", 0.3333, 1.0, 0.435], ["Ga", 0.1667, 0.1667, 0.435], ["Ga", 0.3333, 0.5, 0.435], ["Ga", 0.5, 0.8333, 0.435], ["Ga", 0.5, 0.3333, 0.435], ["Ga", 0.6667, 0.6667, 0.435], ["Ga", 0.8333, 1.0, 0.435], ["Ga", 0.6667, 0.1667, 0.435], ["Ga", 0.8333, 0.5, 0.435], ["Ga", 0.0, 0.8333, 0.435], ["Ga", 1.0, 0.3333, 0.435], ["N", 0.0, 0.5, 0.4212], ["N", 0.1667, 0.8333, 0.4212], ["N", 0.0, 0.0, 0.4212], ["N", 0.1667, 0.3333, 0.4212], ["N", 0.3333, 0.6667, 0.4212], ["N", 0.3333, 0.1667, 0.4212], ["N", 0.5, 0.5, 0.4212], ["N", 0.6667, 0.8333, 0.4212], ["N", 0.5, 0.0, 0.4212], ["N", 0.6667, 0.3333, 0.4212], ["N", 0.8333, 0.6667, 0.4212], ["N", 0.8333, 0.1667, 0.4212], ["Ga", 0.0, 0.5, 0.3792], ["Ga", 0.1667, 0.8333, 0.3792], ["Ga", 0.0, 0.0, 0.3792], ["Ga", 0.1667, 0.3333, 0.3792], ["Ga", 0.3333, 0.6667, 0.3792], ["Ga", 0.3333, 0.1667, 0.3792], ["Ga", 0.5, 0.5, 0.3792], ["Ga", 0.6667, 0.8333, 0.3792], ["Ga", 0.5, 0.0, 0.3792], ["Ga", 0.6667, 0.3333, 0.3792], ["Ga", 0.8333, 0.6667, 0.3792], ["Ga", 0.8333, 0.1667, 0.3792], ["N", 0.1667, 0.6667, 0.3655], ["N", 0.3333, 1.0, 0.3655], ["N", 0.1667, 0.1667, 0.3655], ["N", 0.3333, 0.5, 0.3655], ["N", 0.5, 0.8333, 0.3655], ["N", 0.5, 0.3333, 0.3655], ["N", 0.6667, 0.6667, 0.3655], ["N", 0.8333, 1.0, 0.3655], ["N", 0.6667, 0.1667, 0.3655], ["N", 0.8333, 0.5, 0.3655], ["N", 0.0, 0.8333, 0.3655], ["N", 1.0, 0.3333, 0.3655], ["H", 0.3333, 1.0, 0.3436], ["H", 0.1667, 0.1667, 0.3436], ["H", 0.3333, 0.5, 0.3436], ["H", 0.5, 0.8333, 0.3436], ["H", 0.6667, 0.6667, 0.3436], ["H", 0.6667, 0.1667, 0.3436], ["H", 0.8333, 0.5, 0.3436], ["H", 0.0, 0.8333, 0.3436], ["H", 1.0, 0.3333, 0.3436], ["Ga", 0.9929, 0.5011, 0.9982], ["Ga", 0.1738, 0.8386, 0.9975], ["Ga", 0.9994, 0.997, 0.9985], ["Ga", 0.1676, 0.3353, 0.009], ["Ga", 0.3264, 0.6594, 0.9977], ["Ga", 0.3372, 0.1702, 0.9996], ["Ga", 0.5032, 0.4974, 0.9983], ["Ga", 0.6674, 0.8331, 0.0053], ["Ga", 0.5106, 0.9997, 0.9985], ["Ga", 0.6599, 0.3247, 0.9985], ["Ga", 0.8377, 0.6707, 0.9987], ["Ga", 0.8352, 0.1696, 0.0016], ["N", 0.1647, 0.6662, 0.0127], ["N", 0.3421, 0.0034, 0.0126], ["N", 0.1649, 0.1652, 0.0141], ["N", 0.3373, 0.5008, 0.0141], ["N", 0.496, 0.826, 0.0133], ["N", 0.5, 0.334, 0.0144], ["N", 0.6688, 0.6674, 0.0138], ["N", 0.8345, 0.0004, 0.014], ["N", 0.6695, 0.1661, 0.0148], ["N", 0.8264, 0.4978, 0.0132], ["N", 0.006, 0.836, 0.0132], ["N", 0.0012, 0.3383, 0.0144], ["Ga", 0.166, 0.6669, 0.0544], ["Ga", 0.3345, 1.0, 0.0545], ["Ga", 0.1668, 0.1642, 0.0563], ["Ga", 0.3369, 0.5031, 0.0561], ["Ga", 0.498, 0.8327, 0.0556], ["Ga", 0.5005, 0.3335, 0.0554], ["Ga", 0.6674, 0.6654, 0.0557], ["Ga", 0.8347, 0.0008, 0.0561], ["Ga", 0.6659, 0.167, 0.0558], ["Ga", 0.8316, 0.4994, 0.0547], ["Ga", 0.0012, 0.833, 0.0548], ["Ga", 0.9982, 0.335, 0.0566], ["N", 0.0, 0.5, 0.0695], ["N", 0.1667, 0.8333, 0.0695], ["N", 0.0, 0.0, 0.0695], ["N", 0.1667, 0.3333, 0.0695], ["N", 0.3333, 0.6667, 0.0695], ["N", 0.3333, 0.1667, 0.0695], ["N", 0.5, 0.5, 0.0695], ["N", 0.6667, 0.8333, 0.0695], ["N", 0.5, 0.0, 0.0695], ["N", 0.6667, 0.3333, 0.0695], ["N", 0.8333, 0.6667, 0.0695], ["N", 0.8333, 0.1667, 0.0695], ["Ga", 0.0, 0.5, 0.1115], ["Ga", 0.1667, 0.8333, 0.1115], ["Ga", 0.0, 0.0, 0.1115], ["Ga", 0.1667, 0.3333, 0.1115], ["Ga", 0.3333, 0.6667, 0.1115], ["Ga", 0.3333, 0.1667, 0.1115], ["Ga", 0.5, 0.5, 0.1115], ["Ga", 0.6667, 0.8333, 0.1115], ["Ga", 0.5, 0.0, 0.1115], ["Ga", 0.6667, 0.3333, 0.1115], ["Ga", 0.8333, 0.6667, 0.1115], ["Ga", 0.8333, 0.1667, 0.1115], ["N", 0.1667, 0.6667, 0.1252], ["N", 0.3333, 1.0, 0.1252], ["N", 0.1667, 0.1667, 0.1252], ["N", 0.3333, 0.5, 0.1252], ["N", 0.5, 0.8333, 0.1252], ["N", 0.5, 0.3333, 0.1252], ["N", 0.6667, 0.6667, 0.1252], ["N", 0.8333, 1.0, 0.1252], ["N", 0.6667, 0.1667, 0.1252], ["N", 0.8333, 0.5, 0.1252], ["N", 0.0, 0.8333, 0.1252], ["N", 1.0, 0.3333, 0.1252], ["Ga", 0.1667, 0.6667, 0.1672], ["Ga", 0.3333, 1.0, 0.1672], ["Ga", 0.1667, 0.1667, 0.1672], ["Ga", 0.3333, 0.5, 0.1672], ["Ga", 0.5, 0.8333, 0.1672], ["Ga", 0.5, 0.3333, 0.1672], ["Ga", 0.6667, 0.6667, 0.1672], ["Ga", 0.8333, 1.0, 0.1672], ["Ga", 0.6667, 0.1667, 0.1672], ["Ga", 0.8333, 0.5, 0.1672], ["Ga", 0.0, 0.8333, 0.1672], ["Ga", 1.0, 0.3333, 0.1672], ["N", 0.0, 0.5, 0.181], ["N", 0.1667, 0.8333, 0.181], ["N", 0.0, 0.0, 0.181], ["N", 0.1667, 0.3333, 0.181], ["N", 0.3333, 0.6667, 0.181], ["N", 0.3333, 0.1667, 0.181], ["N", 0.5, 0.5, 0.181], ["N", 0.6667, 0.8333, 0.181], ["N", 0.5, 0.0, 0.181], ["N", 0.6667, 0.3333, 0.181], ["N", 0.8333, 0.6667, 0.181], ["N", 0.8333, 0.1667, 0.181], ["Ga", 0.0, 0.5, 0.223], ["Ga", 0.1667, 0.8333, 0.223], ["Ga", 0.0, 0.0, 0.223], ["Ga", 0.1667, 0.3333, 0.223], ["Ga", 0.3333, 0.6667, 0.223], ["Ga", 0.3333, 0.1667, 0.223], ["Ga", 0.5, 0.5, 0.223], ["Ga", 0.6667, 0.8333, 0.223], ["Ga", 0.5, 0.0, 0.223], ["Ga", 0.6667, 0.3333, 0.223], ["Ga", 0.8333, 0.6667, 0.223], ["Ga", 0.8333, 0.1667, 0.223], ["N", 0.1667, 0.6667, 0.2367], ["N", 0.3333, 1.0, 0.2367], ["N", 0.1667, 0.1667, 0.2367], ["N", 0.3333, 0.5, 0.2367], ["N", 0.5, 0.8333, 0.2367], ["N", 0.5, 0.3333, 0.2367], ["N", 0.6667, 0.6667, 0.2367], ["N", 0.8333, 1.0, 0.2367], ["N", 0.6667, 0.1667, 0.2367], ["N", 0.8333, 0.5, 0.2367], ["N", 0.0, 0.8333, 0.2367], ["N", 1.0, 0.3333, 0.2367], ["H", 0.3333, 1.0, 0.2586], ["H", 0.1667, 0.1667, 0.2586], ["H", 0.3333, 0.5, 0.2586], ["H", 0.5, 0.8333, 0.2586], ["H", 0.6667, 0.6667, 0.2586], ["H", 0.6667, 0.1667, 0.2586], ["H", 0.8333, 0.5, 0.2586], ["H", 0.0, 0.8333, 0.2586], ["H", 1.0, 0.3333, 0.2586], ["O", 0.6649, 0.1063, 0.7824], ["O", 0.3355, 0.3797, 0.7734], ["O", 0.1094, 0.5834, 0.6934], ["Nb", 0.5379, 0.992, 0.6814], ["O", 0.1636, 0.6004, 0.8723], ["O", 0.3316, 0.8273, 0.6831], ["O", 0.8205, 0.6846, 0.8297], ["O", 0.2049, 0.8527, 0.9588], ["O", 0.4957, 0.4876, 0.6406], ["O", 0.9405, 0.3944, 0.8303], ["Nb", 0.3478, 0.7492, 0.8702], ["La", 0.8746, 0.3737, 0.6754], ["O", 0.7088, 0.1424, 0.6914], ["O", 0.1525, 0.2904, 0.6412], ["Nb", 0.6721, 0.2431, 0.877], ["O", 0.0406, 0.1032, 0.8412], ["La", 0.9253, 0.8102, 0.6818], ["La", 0.4829, 0.203, 0.7729], ["O", 0.3652, 0.9062, 0.7718], ["O", 0.8233, 0.5523, 0.685], ["O", 0.1366, 0.8067, 0.6423], ["O", 0.3187, 0.6513, 0.6398], ["La", 0.6175, 0.5918, 0.8593], ["O", 0.3986, 0.8692, 0.8383], ["Nb", 0.0078, 0.1526, 0.6666], ["Nb", 0.2668, 0.0792, 0.7079], ["O", 0.2077, 0.3061, 0.8899], ["O", 0.3154, 0.1206, 0.8075], ["O", 0.1743, 0.0473, 0.9088], ["La", 0.5063, 0.6665, 0.9307], ["O", 0.8617, 0.1885, 0.963], ["O", 0.918, 0.3241, 0.7779], ["La", 0.2238, 0.3732, 0.7256], ["O", 0.6588, 0.6147, 0.9069], ["O", 0.0818, 0.8787, 0.8506], ["Nb", 0.5873, 0.769, 0.7121], ["O", 0.5963, 0.8578, 0.6747], ["O", 0.3988, 0.406, 0.8376], ["La", 0.8213, 0.1358, 0.736], ["O", 0.5535, 0.6445, 0.8037], ["La", 0.9173, 0.8522, 0.9203], ["O", 0.437, 0.0921, 0.7005], ["Nb", 0.3686, 0.4883, 0.8059], ["O", 0.858, 0.3516, 0.8906], ["Nb", 0.0906, 0.4879, 0.7928], ["O", 0.3056, 0.6269, 0.8047], ["La", 0.1347, 0.6566, 0.9316], ["O", 0.6714, 0.6735, 0.6927], ["O", 0.1952, 0.1762, 0.6876], ["Nb", 0.775, 0.2633, 0.8078], ["O", 0.4631, 0.6761, 0.8763], ["O", 0.1411, 0.8914, 0.7101], ["La", 0.1601, 0.2088, 0.9362], ["O", 0.3574, 0.835, 0.9044], ["O", 0.8695, 0.1716, 0.643], ["Nb", 0.9155, 0.8972, 0.8382], ["O", 0.4084, 0.6281, 0.7205], ["O", 0.8678, 0.6689, 0.737], ["O", 0.5619, 0.402, 0.6979], ["O", 0.6741, 0.37, 0.6425], ["La", 0.7843, 0.7182, 0.78], ["La", 0.4124, 0.0604, 0.9343], ["La", 0.2659, 0.1509, 0.8653], ["O", 0.7002, 0.1561, 0.8442], ["O", 0.5548, 0.9942, 0.9608], ["O", 0.0146, 0.2849, 0.695], ["O", 0.9981, 0.9927, 0.6427], ["O", 0.6244, 0.289, 0.9605], ["O", 0.0518, 0.6289, 0.8018], ["O", 0.7818, 0.9079, 0.8122], ["La", 0.1217, 0.1481, 0.7896], ["O", 0.5164, 0.5108, 0.9599], ["La", 0.2045, 0.8724, 0.8084], ["O", 0.6937, 0.8341, 0.7465], ["La", 0.9425, 0.5903, 0.8579], ["O", 0.0408, 0.1947, 0.7486], ["O", 0.4798, 0.1841, 0.8873], ["La", 0.2736, 0.7583, 0.7317], ["O", 0.3076, 0.6241, 0.9591], ["O", 0.2822, 0.1524, 0.744], ["O", 0.6935, 0.4208, 0.8668], ["O", 0.5308, 0.9134, 0.7225], ["La", 0.7398, 0.4868, 0.9339], ["La", 0.0201, 0.2852, 0.8673], ["O", 0.7094, 0.8794, 0.9404], ["O", 0.7877, 0.3569, 0.7281], ["Nb", 0.1912, 0.6821, 0.6603], ["Nb", 0.7326, 0.4886, 0.726], ["O", 0.0117, 0.9044, 0.7944], ["O", 0.647, 0.1079, 0.9085], ["O", 0.8974, 0.0042, 0.6936], ["O", 0.0238, 0.5197, 0.6391], ["O", 0.1584, 0.5229, 0.7548], ["O", 0.3227, 0.1784, 0.9612], ["O", 0.9098, 0.1142, 0.9096], ["O", 0.9535, 0.6634, 0.9047], ["O", 0.9982, 0.011, 0.9601], ["Nb", 0.7569, 0.0658, 0.934], ["Nb", 0.6398, 0.5037, 0.6642], ["O", 0.617, 0.4553, 0.7571], ["O", 0.839, 0.6895, 0.9601], ["O", 0.1514, 0.3689, 0.8132], ["O", 0.9656, 0.5008, 0.9599], ["O", 0.6754, 0.3484, 0.8041], ["La", 0.5429, 0.8628, 0.7977], ["O", 0.7893, 0.6733, 0.6407], ["O", 0.816, 0.851, 0.8717], ["O", 0.5113, 0.022, 0.6422]]}, "definitions": "The barrier for holes is the channel's valence edge less the insulator's, and that for electrons is the insulator's conduction edge less the channel's. By our own rule, the glass's valence edge passes over one filled level for every 20 anions, which in oxides usually puts it 0.2 to 0.7 eV under the highest, and with nitrogen can put it further. Its conduction edge passes over up to as many empty levels that are spread over fewer than ten atoms.", "run_times": ["r²SCAN and HSE06 on the channel's crystal (4 atoms): 11 s on 16 vCPUs (Intel Xeon).", "melt, quench and vibrations of the glass with PET-MAD, 6 runs (93 atoms): 1,767 to 1,867 s each on 4 vCPUs (AMD EPYC).", "r²SCAN relaxation of the glass in the DFT code, 6 runs (93 atoms): 108 to 1,068 s each on 16 vCPUs (AMD EPYC, Intel Xeon).", "levels of the glass in the DFT code, once with HSE06 and twice with dielectric-dependent PBE0, 6 runs (93 atoms): 224 to 519 s each on 16 vCPUs (AMD EPYC, Intel Xeon).", "melt and quench of the insulator on the channel with PET-MAD, 10 runs (276 atoms): 713 to 1,403 s each on 16 vCPUs (AMD EPYC, Intel Xeon).", "r²SCAN relaxation of the stack in the DFT code, 10 runs (366 atoms): 435 to 1,606 s each on 16 vCPUs (AMD EPYC, Intel Xeon)."]}